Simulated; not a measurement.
{"material": "P6₃/mmc Ti₂AlC(0001) on P6₃/mmc La(0001)", "family": "joints between two conductors", "design": {"substrate": "La", "film": "Ti2AlC", "fit": 1}, "method": "One abrupt interface between two stoichiometric slabs in vacuum, at 0 K, with the film strained to the substrate. Each crystal was relaxed beforehand in r²SCAN+rVV10 in VASP. The learned potential PET-MAD ranked its faces and endings, and with D3 chose the arrangement, and but for a ferromagnet set the film's thinning and inner displacements and each slab's far face, which DFT holds as they are. r²SCAN+rVV10 in our DFT code (PAW, 480 eV, dipole correction) relaxed up to 6 Å on each side of the interface, and the same atoms of each slab alone, for up to three pairs of endings. The values are those of the pair with the highest work of separation less what its two cuts cost in the potential.", "check_against_measurements": {"summary": "The works were compared with published values for 30 pairs. The 6 pairs of solid elements, whose values rest on estimated surface energies, were 0.27 J/m² off (root mean square), but the 24 of a metal on a carbide, nitride or boride, mostly measured as liquid drops and then raised by 28% (the median by which the solid metals' calculated surface energies exceed their liquids' measured surface tensions), were 1.3 J/m² too high on average, and their differences hardly beat predicting none (1.15 against 1.26 J/m²). The work functions of 41 faces, nearly all of elements, were 0.31 eV off, and 0.11 eV too low on average. Works between other compounds, and the distance, are unchecked. About a fifth of the library was added after this comparison: most of its magnets, ordered alloys and semimetals, every crystal of over 24 atoms, and those with Pr, Nd or a noble gas.", "properties": {"work of separation": {"bar": "missed, with an error in a change of 1.18 J/m², against a bar of 0.45 and 1.44 for predicting no change", "least_change_taken_as_resolved": "1.45 J/m²"}, "contact potential": {"bar": "missed, with an error in a change of 0.41 eV, against a bar of 0.30 and 0.82 for predicting no change", "least_change_taken_as_resolved": "0.45 eV"}}}, "known_limit": "Where a line on other endings gives only their values, their warnings weren't printed. Such an ending may have a field, charge in its bands, next to no gap or rearranged atoms, as about half of those in a test of junctions did.", "warnings": ["Nothing tests whether the two crystals would react, or whether this interface could be grown. Other faces, endings or oxygen contents can give very different values."], "substrate": {"formula": "La", "space_group": "P6_3/mmc", "lattice_lengths_A": [3.75, 3.75, 11.956], "face": "(0001)", "cells_in_the_ending": 1, "outer_planes_before_relaxing": "La, La at 3.0 Å", "bare_work_function_eV": 3.36}, "film": {"formula": "Ti2AlC", "space_group": "P6_3/mmc", "lattice_lengths_A": [3.052, 3.052, 13.682], "face": "(0001)", "cells_in_the_ending": 1, "outer_planes_before_relaxing": "Ti, C at 1.1 Å, Ti at 2.3 Å", "bare_work_function_eV": 4.77}, "fit": "13 cells of Ti₂AlC(0001) on 9 of La(0001), with [2-750] along [11-20], in 109.6 Å² and 140 atoms; the film is strained by +2.2% and +2.2% in the plane and −1.0% along its normal", "values": {"work_of_separation_J_per_m2": 2.67, "shortest_distance_across_A": 2.99, "contact_potential_eV": 1.4}, "standard_errors": {}, "definitions": {"work_of_separation_J_per_m2": "The energy to part the interface into two relaxed slabs, with the film still strained.", "shortest_distance_across_A": "The shortest distance between an atom of the substrate and one of the film.", "contact_potential_eV": "The film's work function less the substrate's, on the bare faces that join."}, "search": ["the learned potential PET-MAD, with D3's dispersion, relaxed 32 placings of 2 pairs of endings, and has a work of separation of 2.86 J/m² for this one", "La ends, before relaxing and in one cell of its face, in La, La at 3.0 Å", "Ti₂AlC ends, before relaxing and in one cell of its face, in Ti, C at 1.1 Å, Ti at 2.3 Å"], "other_endings": ["in the same DFT with Ti₂AlC ending in Al, Ti at 2.3 Å, which ranks 0.24 J/m² behind: contact potential +0.97 eV and work of separation 2.42 J/m²"], "bonding": "shortest distance across 2.99 Å (Ti–La, the film's atom first); contacts within 1.17 times their covalent radii and 0.7 Å of both atoms' shortest: Ti–La 19.2 per nm² at 2.99–3.85 Å", "structure": {"cell_A": [[11.251, 0.0, 0.0], [-5.625, 9.743, 0.0], [0.0, 0.0, 35.84]], "symbols": "La La La La La La La La La La La La La La La La La La La La La La La La La La La La La La La La La La La La Al Ti C Ti Al Ti C Ti Al Ti C Ti Al Ti C Ti Al Ti C Ti Al Ti C Ti Al Ti C Ti Al Ti C Ti Al Ti C Ti Al Ti C Ti Al Ti C Ti Al Ti C Ti Al Ti C Ti Al Ti C Ti Al Ti C Ti Al Ti C Ti Al Ti C Ti Al Ti C Ti Al Ti C Ti Al Ti C Ti Al Ti C Ti Al Ti C Ti Al Ti C Ti Al Ti C Ti Al Ti C Ti Al Ti C Ti", "substrate_atoms": 36, "positions_from_the_learned_potential_A": [[0.0, 2.16, 6.63], [-5.61, 9.73, 9.39], [2.06, 0.9, 12.5], [-4.85, 9.17, 15.14], [-1.87, 5.41, 6.63], [-1.86, 3.24, 9.39], [0.08, 4.23, 12.53], [-1.25, 2.7, 15.15], [-3.75, 8.65, 6.63], [-3.74, 6.48, 9.39], [-1.72, 7.37, 12.66], [-2.9, 5.89, 15.22], [3.75, 2.16, 6.63], [-1.86, 9.73, 9.39], [5.83, 0.92, 12.47], [-1.16, 9.28, 15.19], [1.88, 5.41, 6.63], [1.89, 3.24, 9.39], [3.81, 4.15, 12.58], [2.47, 2.81, 15.16], [0.0, 8.65, 6.63], [0.01, 6.48, 9.39], [2.07, 7.44, 12.63], [0.82, 6.06, 15.4], [7.5, 2.16, 6.63], [1.89, 9.73, 9.39], [9.59, 0.98, 12.54], [2.76, 9.15, 15.22], [5.63, 5.41, 6.63], [5.64, 3.24, 9.39], [7.56, 4.22, 12.56], [6.24, 2.52, 15.22], [3.75, 8.65, 6.63], [3.76, 6.48, 9.39], [5.76, 7.39, 12.6], [4.78, 5.83, 15.23], [8.96, 0.39, 29.21], [8.52, 2.14, 27.01], [10.25, 1.64, 25.86], [8.95, 0.39, 24.73], [8.52, 2.14, 22.51], [8.95, 0.4, 20.28], [10.25, 1.65, 19.13], [8.5, 2.14, 18.02], [6.8, 2.64, 29.21], [6.36, 4.39, 27.01], [8.09, 3.89, 25.86], [6.79, 2.64, 24.73], [6.36, 4.39, 22.51], [6.79, 2.64, 20.28], [8.09, 3.89, 19.14], [6.37, 4.41, 18.03], [0.31, 9.39, 29.21], [5.49, 1.39, 27.01], [7.22, 0.89, 25.86], [0.3, 9.39, 24.73], [5.49, 1.39, 22.51], [0.28, 9.38, 20.29], [7.21, 0.89, 19.14], [5.47, 1.38, 18.04], [4.63, 4.89, 29.21], [4.19, 6.64, 27.01], [5.93, 6.14, 25.86], [4.63, 4.89, 24.73], [4.2, 6.64, 22.51], [4.64, 4.9, 20.29], [5.92, 6.15, 19.14], [4.17, 6.68, 18.05], [3.77, 1.89, 29.21], [3.33, 3.64, 27.01], [5.06, 3.14, 25.86], [3.76, 1.89, 24.73], [3.33, 3.64, 22.51], [3.76, 1.89, 20.28], [5.07, 3.14, 19.14], [3.36, 3.67, 18.04], [-2.72, 8.64, 29.21], [2.46, 0.64, 27.01], [4.19, 0.14, 25.86], [-2.73, 8.64, 24.73], [2.46, 0.64, 22.51], [-2.74, 8.63, 20.27], [4.19, 0.13, 19.14], [2.47, 0.64, 18.02], [2.47, 7.14, 29.21], [2.03, 8.89, 27.01], [3.76, 8.39, 25.86], [2.46, 7.14, 24.73], [2.03, 8.89, 22.51], [2.47, 7.14, 20.3], [3.75, 8.41, 19.14], [1.97, 8.88, 18.06], [1.6, 4.14, 29.21], [1.17, 5.89, 27.01], [2.9, 5.39, 25.86], [1.6, 4.14, 24.73], [1.17, 5.89, 22.51], [1.61, 4.12, 20.29], [2.92, 5.39, 19.17], [1.2, 5.87, 18.11], [0.74, 1.14, 29.21], [0.3, 2.89, 27.01], [2.03, 2.39, 25.86], [0.73, 1.14, 24.73], [0.3, 2.89, 22.51], [0.73, 1.14, 20.27], [2.05, 2.39, 19.13], [0.33, 2.9, 18.02], [5.5, 7.89, 29.21], [5.06, 9.64, 27.01], [-4.46, 9.14, 25.86], [5.49, 7.89, 24.73], [5.06, 9.64, 22.51], [5.49, 7.9, 20.27], [-4.47, 9.14, 19.12], [5.03, 9.65, 18.02], [-0.56, 6.39, 29.21], [-1.0, 8.14, 27.01], [0.73, 7.64, 25.86], [-0.57, 6.39, 24.73], [-1.0, 8.14, 22.51], [-0.57, 6.38, 20.3], [0.72, 7.63, 19.17], [-1.01, 8.09, 18.05], [-1.42, 3.39, 29.21], [-1.86, 5.14, 27.01], [-0.13, 4.64, 25.86], [-1.43, 3.39, 24.73], [-1.86, 5.14, 22.51], [-1.43, 3.38, 20.28], [-0.12, 4.62, 19.16], [-1.83, 5.11, 18.04], [7.66, 5.64, 29.21], [-4.03, 7.39, 27.01], [-2.3, 6.89, 25.86], [7.66, 5.64, 24.73], [-4.03, 7.39, 22.51], [7.66, 5.64, 20.28], [-2.3, 6.87, 19.14], [-4.03, 7.39, 18.01]], "relaxed_positions_A": [[0.0, 2.16, 6.63], [-5.61, 9.73, 9.39], [1.9, 1.08, 12.46], [-5.49, 9.64, 15.32], [-1.87, 5.41, 6.63], [-1.86, 3.24, 9.39], [0.04, 4.35, 12.46], [-1.83, 3.19, 15.33], [-3.75, 8.65, 6.63], [-3.74, 6.48, 9.39], [-1.88, 7.57, 12.44], [-3.66, 6.39, 15.34], [3.75, 2.16, 6.63], [-1.86, 9.73, 9.39], [5.67, 1.04, 12.47], [-1.78, 9.72, 15.33], [1.88, 5.41, 6.63], [1.89, 3.24, 9.39], [3.78, 4.29, 12.43], [1.89, 3.22, 15.32], [0.0, 8.65, 6.63], [0.01, 6.48, 9.39], [1.91, 7.57, 12.48], [0.04, 6.44, 15.34], [7.5, 2.16, 6.63], [1.89, 9.73, 9.39], [9.42, 1.09, 12.45], [1.95, 9.75, 15.35], [5.63, 5.41, 6.63], [5.64, 3.24, 9.39], [7.54, 4.31, 12.46], [5.66, 3.25, 15.32], [3.75, 8.65, 6.63], [3.76, 6.48, 9.39], [5.63, 7.56, 12.47], [3.89, 6.44, 15.33], [8.54, 0.89, 29.47], [8.1, 2.64, 27.26], [9.83, 2.14, 26.12], [8.54, 0.89, 24.99], [8.1, 2.65, 22.76], [8.53, 0.91, 20.52], [9.83, 2.16, 19.36], [8.08, 2.65, 18.25], [6.38, 3.14, 29.47], [5.94, 4.89, 27.26], [7.67, 4.39, 26.12], [6.37, 3.14, 24.99], [5.94, 4.89, 22.76], [6.37, 3.15, 20.51], [7.67, 4.4, 19.37], [5.95, 4.91, 18.25], [-0.11, 9.89, 29.47], [5.07, 1.89, 27.26], [6.81, 1.39, 26.12], [-0.12, 9.89, 24.99], [5.07, 1.9, 22.76], [-0.13, 9.89, 20.52], [6.8, 1.4, 19.38], [5.07, 1.88, 18.26], [4.22, 5.39, 29.47], [3.78, 7.14, 27.26], [5.51, 6.64, 26.12], [4.21, 5.39, 24.99], [3.78, 7.14, 22.76], [4.22, 5.4, 20.51], [5.52, 6.65, 19.37], [3.78, 7.18, 18.28], [3.35, 2.39, 29.47], [2.91, 4.14, 27.26], [4.64, 3.64, 26.12], [3.34, 2.39, 24.99], [2.91, 4.14, 22.76], [3.35, 2.4, 20.5], [4.65, 3.65, 19.36], [2.94, 4.17, 18.26], [-3.14, 9.14, 29.47], [2.04, 1.14, 27.26], [3.78, 0.65, 26.12], [-3.15, 9.14, 24.99], [2.05, 1.15, 22.76], [-3.15, 9.15, 20.51], [3.78, 0.64, 19.36], [2.05, 1.15, 18.25], [2.05, 7.64, 29.47], [1.61, 9.39, 27.26], [3.34, 8.89, 26.12], [2.05, 7.64, 24.99], [1.61, 9.39, 22.76], [2.05, 7.64, 20.53], [3.34, 8.9, 19.39], [1.59, 9.38, 18.3], [1.19, 4.64, 29.47], [0.75, 6.39, 27.26], [2.48, 5.89, 26.12], [1.18, 4.64, 24.99], [0.75, 6.39, 22.76], [1.19, 4.64, 20.51], [2.49, 5.9, 19.38], [0.78, 6.39, 18.29], [0.32, 1.64, 29.47], [-0.12, 3.39, 27.26], [1.61, 2.89, 26.12], [0.31, 1.64, 24.99], [-0.12, 3.4, 22.76], [0.32, 1.65, 20.5], [1.62, 2.9, 19.35], [-0.11, 3.41, 18.25], [5.08, 8.39, 29.47], [4.64, 10.14, 27.26], [-4.88, 9.64, 26.12], [5.07, 8.39, 24.99], [4.64, 10.14, 22.76], [5.08, 8.41, 20.52], [-4.88, 9.65, 19.36], [4.61, 10.16, 18.26], [-0.98, 6.89, 29.47], [-1.42, 8.64, 27.26], [0.31, 8.14, 26.12], [-0.98, 6.89, 24.99], [-1.42, 8.64, 22.76], [-0.98, 6.89, 20.52], [0.31, 8.14, 19.39], [-1.41, 8.61, 18.27], [-1.84, 3.89, 29.47], [-2.28, 5.64, 27.26], [-0.55, 5.14, 26.12], [-1.85, 3.89, 24.99], [-2.28, 5.64, 22.76], [-1.85, 3.9, 20.51], [-0.55, 5.14, 19.38], [-2.26, 5.63, 18.25], [7.24, 6.14, 29.47], [-4.45, 7.89, 27.26], [-2.71, 7.39, 26.12], [7.24, 6.14, 24.99], [-4.45, 7.89, 22.76], [7.24, 6.15, 20.51], [-2.71, 7.39, 19.37], [-4.44, 7.91, 18.25]], "largest_force_eV_per_A": 0.077}, "run_times": ["structure search with the learned potential PET-MAD and D3 (140 atoms): 140 s on 16 vCPUs (Intel Xeon).", "r²SCAN+rVV10 relaxation of a slab in our DFT code, 5 runs (36 to 140 atoms): 126 to 3,769 s each on 16 vCPUs (AMD EPYC).", "r²SCAN+rVV10 single point of a slab in our DFT code, 3 runs (36 to 140 atoms): 155 to 4,373 s each on 16 vCPUs (AMD EPYC, Intel Xeon).", "r²SCAN+rVV10 relaxation of a slab in our DFT code, 2 runs (104 atoms): 69 to 160 s each on 16 vCPUs (AMD EPYC, Intel Xeon).", "r²SCAN+rVV10 single point of a slab in our DFT code, 2 runs (104 atoms): 28 to 133 s each on 16 vCPUs (AMD EPYC, Intel Xeon)."]}